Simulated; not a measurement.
{"formula": "Sr2Cu2HfS5", "space_group": "C2/m", "property": "refractive index and optical absorption", "method": {"name": "r²SCAN by independent particles, moved to HSE06's gap, without excitons, local fields, phonons or spin–orbit coupling", "program": "dft", "known_error": "In our tests on 54 crystals with direct gaps over 1.2 eV, it missed the refractive index measured below the gap by 3% on average, while Abbe numbers were about a quarter too high, and absorption near the edge was often only half the measured."}, "notes": ["The onsets share the error of HSE06's gap. In our tests on nine compounds of Cu with an early transition metal, HSE06 was usually too wide, by 0.3 eV on average, and in two such oxides of Ag it was within 0.25.", "The remaining notes are on the crystal's structure and ground state.", "r²SCAN puts Cu's and Ag's filled d levels too high, so such a compound's gap is typically 0.6 to 1.1 eV too narrow, and can close."], "caution": "Some of these results are doubtful; see the notes after them.", "values": {"refractive_index_at_long_wavelengths": 2.63, "electronic_permittivity": 6.91, "refractive_index_at_589_nm": 2.77, "refractive_index_at_589_nm_by_polarisation": {"at 10° from a": 2.6, "along b": 2.84, "nearly perpendicular to the ab plane": 2.87}, "birefringence_at_long_wavelengths": 0.224, "birefringence_at_589_nm": 0.273, "abbe_number": null, "onset_of_direct_absorption_at_1_per_μm_eV": 1.33, "onset_above_band_gap_eV": 0.28, "onset_of_direct_absorption_at_10_per_μm_eV": 2.96, "direct_absorption_at_589_nm_per_μm": 3.6, "efficiency_of_an_ideal_solar_cell_0.5_μm_thick_by_direct_absorption_percent": 22.5}, "structure": {"cell": {"a": 13.05, "b": 3.863, "c": 9.147, "beta": 116.62}, "sites": [["Sr", "4i", 0.1737, 0, 0.7039], ["Cu", "4i", 0.4434, 0, 0.7055], ["Hf", "2a", 0, 0, 0], ["S", "2d", 0, 0.5, 0.5], ["S", "4i", 0.1532, 0, 0.2974], ["S", "4i", 0.3863, 0, 0.0558]], "relaxed_in": "r²SCAN", "starting_structure": "a calculated one, made by putting other elements into a structure from the Materials Project or the Crystallography Open Database and relaxing it with the learned potential PET-OMat"}, "ground_state": {"method": "r²SCAN", "program": "dft", "energy_above_hull_meV_per_atom": 0, "magnetic_order": "none"}, "notes_on_the_results": {"notes": ["Every transition is moved up by 0.65 eV, which makes the least direct gap 1.33 eV, as in HSE06. The band gap in HSE06 is 1.06 eV, and without phonons nothing is absorbed between the two.", "The transition across r²SCAN's least direct gap, at Γ, is weak: its Kane energy 2|p|²/m is 0.03 eV, as a mean over polarisations. The first transition at that point whose mean Kane energy is 1 eV or more lies 2.46 eV higher.", "Some polarisation reaches 1 per μm at 1.33 eV, and at 1.71 eV all of them do, a spread of 0.38 eV. The first polarisation lies at 18° from c and the last perpendicular to the bc plane, 74° apart.", "Up to 8 eV, the mean ε₂, smoothed, has 5 peaks, of which the lowest in energy and the most prominent are 0.74 at 1.5 eV, 7.5 at 3.2 eV, 5.0 at 4.5 eV and 7.4 at 6.1 eV.", "Light of 589 nm lies above the direct gap, so the index there is the real part of a complex one, which we haven't tested and which can change fast with the wavelength. The mean index rises by 0.1316 from 656 to 486 nm, for an Abbe number of 13.5, which doesn't count, since the crystal absorbs at or near those wavelengths.", "Sunlight (AM1.5G) offers 45.3 mA/cm² above the band gap of 1.06 eV, of which a film 500 nm thick on a mirror, with no reflection at its front, absorbs 32.2 by direct transitions. With only the radiative loss of a perfect absorber with that gap, a film's efficiency would be 22.5%."]}, "run_times": {"this_property": ["HSE06 single point with band energies (10 atoms, 81 k-points, bands at 6 k-points): 29 s on 16 vCPUs (AMD EPYC).", "r²SCAN single point with independent-particle optics, 2 runs (10 atoms, 189 k-points): 23 s (1 k-point for the optics, 30 empty bands) and 11 min (55 empty bands) on 4 vCPUs (AMD EPYC).", "Together these used 53 vCPU-minutes."]}}